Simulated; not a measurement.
{"formula": "Li3PaI7", "space_group": "Cm", "property": "Bader charges", "method": {"name": "r²SCAN+rVV10, with Bader's analysis of the density", "program": "our DFT code", "known_error": "In our tests on over 100 crystals, our DFT code's and VASP's mean charges of an element differed by 0.01 e in the median, and by about 0.3 e at most, in perchlorates, where our DFT code's match a calculation with all the electrons."}, "notes": ["Sites are numbered by element in the order of the structure's list, and are given only where an element's atoms differ by 0.05 e or more.", "A Bader charge is not an oxidation state: in a salt it's usually smaller, and in an alloy it also counts how the atoms share the space.", "Our own script averages the atoms' charges, and gives any maximum of the density on a bond between two like atoms of a non-metal or metalloid to those atoms.", "The values leave out spin–orbit coupling.", "The remaining notes are on the crystal's structure and ground state.", "Few compounds of Pa have been made, so a missing competing phase is likelier than usual.", "A partly filled 5f shell has several states in r²SCAN, and a calculation can end in one that is up to 0.1 eV per atom above the lowest, with another gap and another ranking of the magnetic orders.", "r²SCAN puts the filled 5f levels of protactinium too high and the empty ones too low, so the real gap may be much wider than r²SCAN's, as it was by 1.5 to 2 eV in our tests of three dioxides.", "With spin–orbit coupling a gap in r²SCAN+rVV10 is usually too narrow, so it needn't be nearer the real one than the gap without.", "r²SCAN+rVV10 can choose the wrong magnetic order, or give one to a crystal that really has none."], "caution": "The crystal's structure or ground state is in some doubt; see the notes after the results.", "values": {"mean_charges_e": {"Li": 0.9, "Pa": 2.12, "I": -0.69}, "charges_of_unlike_sites_e": {"I1": -0.69, "I2": -0.69, "I3": -0.88, "I4": -0.61, "I5": -0.68}, "mean_basin_volumes_Å3": {"Li": 4.5, "Pa": 22.5, "I": 53.8}}, "structure": {"cell": {"a": 14.061, "b": 8.47, "c": 9.837, "beta": 130.31}, "sites": [["Li", "2a", 0, 0, 0], ["Li", "4b", 0.0489, 0.266, 0.6627], ["Pa", "2a", 0.504, 0, 0.0928], ["I", "2a", 0.4435, 0, 0.7325], ["I", "2a", 0.5428, 0, 0.4375], ["I", "2a", 0.9602, 0, 0.6883], ["I", "4b", 0.1899, 0.2408, 0.2285], ["I", "4b", 0.3106, 0.2623, 0.9398]], "relaxed_in": "r²SCAN+rVV10", "starting_structure": "a calculated one from the Alexandria database"}, "ground_state": {"method": "r²SCAN+rVV10", "program": "our DFT code", "energy_above_hull_meV_per_atom": 82, "magnetic_order": "antiferromagnetic"}, "notes_on_the_results": {"notes": ["The basins leave out 8% of the cell, where the density is under 0.001 electrons per bohr³.", "The remaining notes are on the crystal's structure and ground state.", "The ground state's moments on protactinium are the spins alone, without the orbital moments that spin–orbit coupling brings. The real moments on protactinium, and their order, may be quite different, or they may vanish.", "The spins lie 8.2 Å or more apart and hardly couple, so they would be paramagnetic at all but the lowest temperatures.", "The ground state's band edges weren't searched for again with spin–orbit coupling, so its gap with that may be too wide."]}, "run_times": {"this_property": ["Our DFT code, r²SCAN+rVV10 single point with Bader charges (22 atoms, 48 k-points, spin-polarised): 13 min on 16 vCPUs (Intel Xeon)."]}}